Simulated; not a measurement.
{"formula": "C14H14Cl2CuN2O", "space_group": "P2_1", "property": "orbital make-up of the electronic states", "method": {"name": "r²SCAN+rVV10, with Löwdin's projections of the states", "program": "our DFT code", "known_error": "In our tests on 61 crystals, our DFT code and VASP agreed within 0.05 eV on a centre and 1 point on a share nine times in ten, but another choice of orbitals often changes a share by 10 to 60% of itself, and typically moves a centre by 0.1 eV, or by 0.3 for an early metal's d and 0.7 for a metal's p."}, "notes": ["Our DFT code projects the states on free atoms' orbitals, made orthogonal by Löwdin's method, and our own script averages over energy, so counts and shares are approximate.", "A shell's centre is the mean energy of the middle 80% of its filled states, over all its element's atoms, and its marks are the means around their 10% and 90% points. Its count includes its share of the bonds, so a formally empty shell has one too.", "Energies are from the valence-band top, and states are counted down to −12 eV. A shell may have gaps between its marks, so its centre is a mean and needn't be a level. Weight in a distant band can pull a mark far out, and the centre too.", "The shares of the highest filled and the lowest empty state are means over any states that are degenerate with them. Those within 0.3 eV can differ, since a flatter band nearby can outweigh that state.", "The rest of the states lies in shells that aren't named, such as most elements' outer s, or in no orbital, as between the atoms. Most metals' empty p shells aren't projected on, so their neighbours' counts and shares take in part of that weight.", "The remaining notes are on the crystal's structure and ground state.", "r²SCAN binds monovalent Cu in oxides too weakly against divalent Cu and the metal, by about 0.1 eV for each Cu atom in our test against measurement. So it makes Cu₂O unstable against CuO and Cu, though the real one is stable. r²SCAN binds monovalent Cu in halides too weakly against divalent Cu and the metal, by 0.3 to 0.5 eV for each Cu atom in our tests against measurement. So it makes the real CuCl, CuBr and CuI unstable, and halides with less Cu too stable.", "Without a U, the gap in r²SCAN+rVV10 of a compound with moments on an open d shell can be several times too narrow.", "r²SCAN+rVV10 can choose the wrong magnetic order, or give one to a crystal that really has none."], "caution": "Some of these results are doubtful; see the notes after them.", "values": {"filled_shells": {"N 2p": {"electrons_per_atom": 3.6, "centre_eV": -4.9, "lower_mark_eV": -10.0, "upper_mark_eV": -1.2}, "H 1s": {"electrons_per_atom": 0.6, "centre_eV": -5.75, "lower_mark_eV": -9.8, "upper_mark_eV": -3.4}, "Cu 3d": {"electrons_per_atom": 9.3, "centre_eV": -2.07, "lower_mark_eV": -4.0, "upper_mark_eV": -0.3}, "C 2p": {"electrons_per_atom": 2.8, "centre_eV": -5.17, "lower_mark_eV": -9.6, "upper_mark_eV": -1.7}, "O 2p": {"electrons_per_atom": 5.0, "centre_eV": -5.42, "lower_mark_eV": -8.4, "upper_mark_eV": -2.1}, "Cl 3p": {"electrons_per_atom": 5.6, "centre_eV": -1.75, "lower_mark_eV": -3.5, "upper_mark_eV": -0.7}}, "shares_within_0.3_eV_of_the_valence_band_top_percent": {"Cu 3d": 42, "Cl 3p": 29, "N 2p": 13, "C 2p": 5, "O 2p": 4, "H 1s": 1, "the rest": 6}, "shares_within_0.3_eV_of_the_conduction_band_bottom_percent": {"Cu 3d": 57, "Cl 3p": 19, "N 2p": 9, "O 2p": 5, "C 2p": 2, "H 1s": 1, "the rest": 7}, "shares_of_the_highest_filled_state_percent": {"Cu 3d": 51, "Cl 3p": 19, "N 2p": 15, "C 2p": 5, "O 2p": 2, "H 1s": 1, "the rest": 7}, "shares_of_the_lowest_empty_state_percent": {"Cu 3d": 58, "Cl 3p": 18, "N 2p": 9, "O 2p": 5, "C 2p": 2, "H 1s": 1, "the rest": 7}}, "structure": {"cell": {"a": 9.326, "b": 7.923, "c": 9.724, "beta": 104.88}, "sites": [["N", "2a", 0.1479, -0.0011, 0.3863], ["N", "2a", 0.1863, 0.0732, 0.1261], ["H", "2a", 0.0204, 0.3924, 0.3593], ["H", "2a", 0.1154, 0.1656, 0.7802], ["H", "2a", 0.1455, 0.6519, 0.1982], ["H", "2a", 0.2447, 0.4441, 0.5544], ["H", "2a", 0.2416, 0.884, 0.7272], ["H", "2a", 0.3176, 0.5997, 0.0455], ["H", "2a", 0.3338, 0.0425, 0.6533], ["H", "2a", 0.3539, 0.5234, 0.8077], ["H", "2a", 0.34, 0.8316, 0.5998], ["H", "2a", 0.3742, 0.1754, 0.8898], ["H", "2a", 0.4195, -0.0034, 0.0031], ["H", "2a", 0.4314, 0.2011, 0.0771], ["H", "2a", 0.448, 0.499, 0.4688], ["H", "2a", 0.4917, 0.6864, 0.4571], ["Cu", "2a", 0.3408, 0.0712, 0.3074], ["C", "2a", 0.0102, 0.4314, 0.4632], ["C", "2a", 0.0257, 0.0233, 0.278], ["C", "2a", 0.046, 0.0634, 0.1405], ["C", "2a", 0.052, 0.6289, 0.1075], ["C", "2a", 0.0788, 0.5908, 0.975], ["C", "2a", 0.0916, 0.1359, 0.8808], ["C", "2a", 0.12, 0.5081, 0.7062], ["C", "2a", 0.1351, 0.4599, 0.5714], ["C", "2a", 0.1318, 0.9536, 0.5134], ["C", "2a", 0.2113, 0.1088, 0.0004], ["C", "2a", 0.2244, 0.578, 0.9544], ["C", "2a", 0.244, 0.5374, 0.8245], ["C", "2a", 0.2688, 0.9263, 0.6303], ["C", "2a", 0.3677, 0.1215, 0.9909], ["O", "2a", 0.4891, 0.5978, 0.5274], ["Cl", "2a", 0.3228, 0.3618, 0.3011], ["Cl", "2a", 0.4447, 0.818, 0.2644]], "relaxed_in": "r²SCAN+rVV10", "starting_structure": "a measured one from the Crystallography Open Database"}, "ground_state": {"method": "r²SCAN+rVV10", "program": "our DFT code", "energy_above_hull_meV_per_atom": 173, "magnetic_order": "antiferromagnetic"}, "notes_on_the_results": {"notes": ["What a shell has below the lowest energy that is counted, as in the 2s bands of N, O and F, is left out, so its count can be short. That limit may run through a band here, so the marks and centres of N 2p may depend on it."]}, "run_times": {"this_property": ["Our DFT code, r²SCAN+rVV10 single point with density of states (68 atoms, 36 k-points, 252-point k-mesh for the density of states, spin-polarised): 24 min on 16 vCPUs (Intel Xeon)."]}}